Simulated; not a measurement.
{"formula": "BiSc(BO3)2", "space_group": "R-3", "property": "point defect", "of": {"defect": "interstitial H"}, "method": {"name": "HSE06 supercell at one k-point, with the atoms held where r²SCAN left them after a search in PBEsol, and corrected for its size", "program": "VASP 6.6.1, with our DFT code for the band gap and the permittivities, and pydefect 0.10.1 for the correction", "known_error": "Hydrogen's levels were 0.09 eV from measured ones on average in eight semiconductors, though in wide gaps it came out deep where a shallow state is also seen."}, "notes": ["Charges from +1 to −1 were calculated, in a supercell of 80 atoms whose images lie 9.9 Å apart. There, at one mean-value k-point, away from Γ, VASP relaxed ten defect structures with PBEsol, and then, with r²SCAN, the best at each charge that the defect held. A relaxation stops, often at its first step in the second functional, once it is predicted to gain under 4 meV more in the first or 8 meV in the second, and that gain is counted. One that runs out of steps may have up to 50 meV left. The size correction (after Kumagai and Oba) uses a static permittivity of 19 to 22 by axis.", "Only its likeliest places were calculated, so a lower one may have been missed. Only the nearest neighbours are listed, so longer bonds may be left out.", "In such a compound of Bi, HSE06's gap may be too wide as well as too narrow, and the levels' depths err with it.", "The remaining notes are on the crystal's structure and ground state.", "With spin–orbit coupling a gap in r²SCAN is usually too narrow, so it needn't be nearer the real one than the gap without."], "values": {"host_band_gap_eV": 5.13, "stable_charges": [1, -1], "transition_levels": [{"charges": "+1/-1", "above_valence_band_eV": 3.31, "below_conduction_band_eV": 1.82}]}, "structure": {"cell": {"a": 4.949, "c": 16.133}, "sites": [["Bi", "3a", 0, 0, 0], ["Sc", "3b", 0, 0, 0.5], ["B", "6c", 0, 0, 0.2438], ["O", "18f", 0.0341, 0.2937, 0.2448]], "relaxed_in": "r²SCAN", "starting_structure": "a calculated one, made by putting other elements into a structure from the Materials Project or the Crystallography Open Database and relaxing it with the learned potential PET-OMat"}, "ground_state": {"method": "r²SCAN", "program": "our DFT code", "energy_above_hull_meV_per_atom": 0, "magnetic_order": "none"}, "notes_on_the_results": {"notes": ["VASP then ran HSE06 on three of the defect's structures and on the perfect cell, with the atoms held. Those are the states that were stable in r²SCAN or might become so, and the hybrid hasn't tested any other charge. The valence-band top is the perfect cell's highest level, moved by r²SCAN's step from its k-point to the true top, and the gap of 5.1 eV is HSE06's by our DFT code. These values leave out spin–orbit coupling, which narrows the ground state's gap by 0.79 eV.", "As the Fermi level rises through the gap, the defect's charge goes from +1 to −1. (+1/−1) lies 3.31 eV above the valence-band top and 1.82 eV below the conduction-band bottom. It takes more than one electron at once (negative U), and there the charge 0 lies 0.90 eV higher.", "Counting from the valence-band top, the study from r²SCAN's energies, in the same gap, has (+1/−1) at 3.17 eV.", "At a charge of +1, it has 1 O at 1.09 Å. At a charge of −1, it has 1 B at 1.24 Å.", "The remaining notes are on the crystal's structure and ground state.", "Without spin–orbit coupling, a wide gap in r²SCAN of an oxide of Bi is typically within about 10% of the measured edge of absorption."]}, "run_times": {"this_property": ["Our DFT code, r²SCAN single point (10 atoms, 98 k-points): 6 s on 4 vCPUs (AMD EPYC).", "Our DFT code, HSE06 single point with band energies (10 atoms, 4×4×4 k-mesh, bands at 2 k-points): 20 s on 16 vCPUs (AMD EPYC).", "Our DFT code, r²SCAN single point with band energies (10 atoms, 196 k-points, bands at 4 k-points): 7 s on 4 vCPUs (AMD EPYC).", "Our DFT code, r²SCAN DFPT Γ-point phonons, permittivity and Born charges with their ground state (10 atoms, 98 k-points, further k-points of its own for the field's response): 19 s on 16 vCPUs (AMD EPYC).", "pydefect, finite-size charge corrections, 12 runs: 2 to 3 s each on 4 vCPUs, summing to 31 s.", "Its runs, timed or not, include those on the perfect crystal, and the semilocal search for the defect's structures."]}}